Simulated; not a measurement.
{"film": "amorphous InGaZnO₄ of low density (5.24 g/cm³)", "defect": "one added H", "method": "Plane-wave PAW DFT in VASP 6.6.1, with the potentials In_d, Ga_d_GW, Zn, O and H, at 450 eV, in a periodic amorphous cell of about 72 metal atoms, made self-consistent at the one k-point (¼, ¼, ¼). Each run begins with a rough one in PBEsol, which in a charged cell gives a BRMIX warning, as it starts from neutral atoms. Every run is a single point at a structure that r²SCAN relaxed in our DFT code, in a cell that a learned potential had quenched. A defect's structure is a minimum from a search about one site. It needn't be the lowest there, nor its charge the stable one. The cell has one defect for about 100 O, and a uniform background cancels any charge. Its O are matched to the perfect film's by the least movement, which also names any vacant site, and a distance from the defect is from the nearest of that site and its H. The O K edge is the absorption of X-rays by one O's 1s electron, in the dipole approximation, as the mean of three polarisations. The cell is made self-consistent, without spin, with a whole 1s electron or half of one taken from that O and from the cell, in the meta-GGA r²SCAN or LAK. With that density held, the empty levels are found at four special k-points. A line's energy is its level, plus the cost in total energy of the whole hole in the same functional, plus one constant for each method, which puts crystalline ZnO's highest peak at 537.6 eV, the median of seven published spectra, which span 1.1 eV. Lines are Gaussians, 1 eV wide at half height, and there are no vibrations or excitations of a second electron. Everything is for 528 to 548 eV. The edge is where the cross-section first reaches 0.25 Mb, the mean energy is weighted by it, and a peak is a maximum that stands out by 3% of the highest. An initial-state shift is the depth of r²SCAN's 1s level with no hole, less the mean in the perfect cell. For that, the levels of the half of the atoms that lie furthest from the defect are aligned with the perfect cell's. The O is the hydroxyl's, or at a vacancy the one within 4 Å whose level the vacancy changes most, up or down. It's compared with the O at the same site of the perfect film. A film's spectrum would be the mean over all its O. The initial-state shifts aren't corrected for the charged defect's periodic images or background. In, Ga and Zn count as bonded to O within 2.65, 2.35 and 2.5 Å, and to H within 2.45, 2.2 and 2.25, and H to O within 1.3.", "film's_making": "The film is modelled by 8 cubic, periodic and stoichiometric cells of 168 atoms, with no surface and no hydrogen of their own. A learned potential cooled each from a melt, at 10 K/ps from 1,900 to 700 K, in a swollen box that it then released, which left it less dense, with wider voids. r²SCAN relaxed the cells to zero pressure, though a cube keeps a shear stress of about 1 GPa, and aged them: it put a vacancy (neutral, and +2) or a proton at each O, or a hydride beside each metal atom, relaxed, undid that and relaxed again, and kept any form that was over 0.04 eV lower with no O–O or metal–metal bond. A wider search can still find lower ones. A sputtered or ALD film isn't made so, and its structure may differ.", "known_errors": "At three sites in r²SCAN with a whole hole, a 3×3×3 mesh in place of the four k-points changed the cross-section by 1% on average, and moved the edge and peaks by at most 0.1 eV, though a faint peak can come or go. No larger cell was tried, and no second code has repeated a spectrum.", "lab_check": "Six measured peaks of crystalline β-Ga₂O₃, In₂O₃ and Mg(OH)₂ were compared with our nearest ones. On the scale that we had fixed beforehand, from the highest peaks of ZnO and MgO, r²SCAN's with a whole hole were 1.0 eV off on average, or 30% of the peaks' spacing, which misses our bar of 15%. That matched different peaks of MgO, so after seeing the spectra we set the scale here on ZnO alone. On it the miss is 0.5 eV (15%) with a whole hole in either functional, which is no fresh test. Half a hole does as well on the oxides, but gives no separate first peak in the hydroxide. The heights weren't checked, and we found no measured spectrum of a film like these or of a defect.", "series": "O K edges: added H atoms in amorphous InGaZnO₄ of low density (5.24 g/cm³)", "cell": {"name": "cell 7, site 77", "atoms_with_no_defect": "In24 Ga24 Zn24 O96", "side_Å": 13.43, "film's_density_g/cm³": 5.24}, "charge": "+1", "hydrogen_is": "a hydroxyl", "atoms_within_4_Å_of_the_defect_or_described_below,_by_their_numbers_in_this_cell,_xyz_in_Å": "H 168: 0.00 0.00 0.00; O 72: 0.14 0.68 -0.70; O 133: -0.13 -1.05 1.61; Zn 55: 0.15 -0.39 -2.54; Zn 68: 1.81 -0.82 1.67; In 14: 1.84 2.09 -0.09; In 9: -1.56 2.39 0.29; O 98: 0.41 -2.24 -1.84; O 146: 2.53 0.95 1.53; O 131: -1.70 1.42 2.19; Ga 36: -0.98 -2.94 -0.87; O 121: 2.83 -1.60 0.10; O 77: -2.47 -1.87 -1.00; O 152: 0.31 3.36 0.34; Zn 50: 3.02 -0.62 -1.58; O 147: -1.60 0.21 -3.14; In 7: -1.13 -0.25 3.43; O 119: -3.45 1.14 0.02; O 81: 2.97 1.28 -1.74; In 6: -3.34 -0.13 -1.60; In 18: -0.14 -2.95 2.40; Zn 60: -3.35 0.39 1.79; O 126: -1.95 3.05 -1.65", "about_this_form": ["The perfect film here is a lower form of the cell, to which the search for this defect led."], "O": "atom 72", "is": "a hydroxyl's O", "neighbours_(and_how_many_O_each_metal_has)": "Zn at 2.12 Å (4 O), In at 2.29 Å (5 O), In at 2.60 Å (6 O); H at 0.986 Å", "from_the_defect_Å": 0.99, "in_the_perfect_film": "Zn at 1.90 Å (4 O), Zn at 2.02 Å (4 O), In at 2.21 Å (5 O), In at 2.56 Å (6 O)", "moved_from_there_Å": 0.19, "initial-state_shift_in_r²SCAN_eV": 0.29, "of_which_the_change_from_the_perfect_film_eV": 0.6, "absorption_in_the_perfect_film": {"cross-section_in_Mb_at_every_0.5_eV_from_528_eV": {"r²SCAN, whole hole": "0.00 0.00 0.00 0.00 0.01 0.04 0.12 0.27 0.51 0.77 1.00 1.07 0.95 0.80 0.70 0.64 0.67 0.74 0.78 0.74 0.64 0.58 0.56 0.50 0.45 0.42 0.40 0.42 0.41 0.39 0.40 0.40 0.38 0.37 0.34 0.31 0.31 0.34 0.35 0.35 0.36", "r²SCAN, half a hole": "0.00 0.00 0.00 0.01 0.03 0.08 0.16 0.31 0.48 0.71 0.97 1.11 1.07 0.93 0.80 0.78 0.82 0.88 0.95 0.92 0.80 0.76 0.73 0.67 0.61 0.53 0.52 0.53 0.50 0.49 0.50 0.47 0.46 0.43 0.39 0.36 0.38 0.40 0.39 0.39 0.38", "LAK, whole hole": "0.00 0.00 0.00 0.00 0.02 0.06 0.14 0.31 0.54 0.80 0.99 1.01 0.89 0.77 0.69 0.65 0.67 0.71 0.74 0.71 0.62 0.56 0.52 0.46 0.42 0.40 0.39 0.42 0.41 0.40 0.39 0.38 0.37 0.36 0.33 0.31 0.33 0.35 0.35 0.35 0.35"}, "peaks_in_eV_(and_Mb)": {"r²SCAN, whole hole": "533.4 (1.07), 537.0 (0.78)", "r²SCAN, half a hole": "533.6 (1.11), 537.1 (0.96)", "LAK, whole hole": "533.2 (1.02), 537.0 (0.74)"}, "edge_eV": {"r²SCAN, whole hole": 531.45, "r²SCAN, half a hole": 531.32, "LAK, whole hole": 531.35}, "mean_energy_eV": {"r²SCAN, whole hole": 538.17, "r²SCAN, half a hole": 538.33, "LAK, whole hole": 538.14}}, "absorption_with_the_defect": {"cross-section_in_Mb_at_every_0.5_eV_from_528_eV": {"r²SCAN, whole hole": "0.00 0.00 0.00 0.00 0.00 0.00 0.00 0.01 0.05 0.14 0.30 0.52 0.72 0.83 0.83 0.84 0.95 1.02 0.98 1.02 1.02 1.04 1.21 1.12 0.76 0.52 0.43 0.39 0.37 0.33 0.29 0.27 0.29 0.31 0.31 0.30 0.31 0.33 0.36 0.40 0.43", "r²SCAN, half a hole": "0.00 0.00 0.00 0.00 0.00 0.00 0.01 0.04 0.09 0.19 0.32 0.47 0.62 0.72 0.76 0.72 0.69 0.74 0.84 0.89 0.85 0.95 1.23 1.44 1.35 1.11 0.89 0.73 0.60 0.47 0.38 0.37 0.38 0.39 0.37 0.35 0.35 0.38 0.42 0.46 0.47", "LAK, whole hole": "0.00 0.00 0.00 0.00 0.00 0.00 0.00 0.01 0.05 0.12 0.27 0.48 0.70 0.85 0.89 0.91 0.99 1.04 1.00 1.00 0.97 0.99 1.16 1.07 0.72 0.49 0.40 0.38 0.37 0.35 0.29 0.26 0.28 0.30 0.32 0.31 0.31 0.33 0.37 0.41 0.43"}, "peaks_in_eV_(and_Mb)": {"r²SCAN, whole hole": "536.5 (1.02), 539.1 (1.23)", "r²SCAN, half a hole": "535.0 (0.76), 537.4 (0.90), 539.6 (1.45)", "LAK, whole hole": "536.4 (1.04), 539.1 (1.18)"}, "edge_eV": {"r²SCAN, whole hole": 532.87, "r²SCAN, half a hole": 532.74, "LAK, whole hole": 532.94}, "mean_energy_eV": {"r²SCAN, whole hole": 538.92, "r²SCAN, half a hole": 539.51, "LAK, whole hole": 538.92}}, "change_from_the_perfect_film_eV": {"edge": {"r²SCAN, whole hole": 1.42, "r²SCAN, half a hole": 1.42, "LAK, whole hole": 1.59}, "mean energy": {"r²SCAN, whole hole": 0.75, "r²SCAN, half a hole": 1.17, "LAK, whole hole": 0.78}}, "run_times": ["r²SCAN ground state, with core levels and field gradients, in VASP, 2 runs (168 to 169 atoms): 593 to 774 s each on 16 vCPUs (AMD EPYC, Intel Xeon).", "r²SCAN single point with a core hole, and its absorption at that density, in VASP, 2 runs (168 to 169 atoms): 1,902 to 2,299 s each on 16 vCPUs (AMD EPYC, Intel Xeon).", "r²SCAN single point with half a core hole, and its absorption at that density, in VASP, 2 runs (168 to 169 atoms): 2,259 to 4,233 s each on 16 vCPUs (AMD EPYC).", "LAK single point with a core hole, and its absorption at that density, in VASP, 2 runs (168 to 169 atoms): 1,759 to 2,565 s each on 16 vCPUs (AMD EPYC, Intel Xeon).", "LAK ground state, with core levels and field gradients, in VASP, 2 runs (168 to 169 atoms): 713 to 727 s each on 16 vCPUs (AMD EPYC, Intel Xeon)."]}